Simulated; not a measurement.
{"formula": "Mo", "space_group": "Im-3m", "property": "relaxed structure and ground state", "method": {"name": "optB88-vdW", "program": "VASP 6.6.1", "in_general": "The crystal is relaxed with density functional theory in VASP, a plane-wave PAW code, using optB88-vdW, a nonlocal van der Waals functional, with spin. DFT starts from a learned potential's guess (PET-MAD or PET-OMat) where that lies near the starting structure, and from the starting structure too where the guess goes far. A few collinear magnetic orders are tried wherever a moment survives, and the relaxation keeps the starting symmetry unless such an order lowers it. All this is at 0 K, for perfectly ordered crystals, without zero-point energy, spin–orbit coupling or a Hubbard U. VASP gives the energies, forces and stresses, and our own optimiser moves the atoms and the cell, with the stress corrected for the finite cutoff."}, "structure": {"cell": {"a": 3.161}, "sites": [["Mo", "2a", 0, 0, 0]], "relaxed_in": "optB88-vdW", "starting_structure": "a measured one from the Crystallography Open Database", "before_relaxation": {"space_group": "Im-3m", "cell": {"a": 3.146}, "sites": [["Mo", "2a", 0, 0, 0]]}}, "values": {"volume_Å3_per_atom": 15.8, "density_g_per_cm3": 10.09, "formation_energy_eV_per_atom": 0.0, "band_gap_eV": 0.0, "magnetic_order": "none"}, "measured": ["Measured at an unlisted temperature: a = 3.146 Å (Bernuy-Lopez et al., Chemistry of Materials, 2007; COD 4001313). The relaxed volume is 1.4% larger."], "notes_on_the_results": {"notes": ["Relaxed Mo: space group Im-3m, 1 atom in the primitive cell, 15.80 Å³ per atom, 10.09 g/cm³", "Neighbours: Mo has 14 Mo (8 at 2.74 and 6 at 3.16 Å).", "Formation energy: 0.000 eV per atom, from bcc Mo (space group Im-3m).", "Magnetism: no moments. No lower state came from starting with parallel or opposed spins.", "Band gap (optB88-vdW): none, so it is a metal. The density of states at the Fermi level, averaged over about 0.1 eV, is 0.63 per eV per atom."]}, "run_times": {"this_calculation": ["VASP, optB88-vdW single point, 5 runs (light settings): from 8 s (1 atom, 14×14×14 k-mesh) to 30 s (2 atoms, 1,372 k-points, spin-polarised) on 16 vCPUs, summing to 85 s.", "The learned potential PET-OMat, finite-difference Hessian to precondition DFT's relaxation, 2 runs (1 atom): 7 s each on 4 vCPUs (Intel Xeon).", "VASP, optB88-vdW relaxation, 2 runs (1 atom, 3 steps): 32 s (15×15×15 k-mesh) and 41 s (19×19×19 k-mesh) on 16 vCPUs (AMD EPYC).", "VASP, optB88-vdW single point with band energies (1 atom, 14×14×14 k-mesh, bands at 232 k-points): 17 s on 16 vCPUs (Intel Xeon).", "Together these used 48 vCPU-minutes."]}}